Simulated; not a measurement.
{"material": "amorphous Ge₂₉Sb₁₈Se₅₃", "nominal_atomic_percent": {"Ge": 29.0, "Sb": 18.0, "Se": 53.0}, "how_its_cells_were_made": "A learned potential (a NEP) cooled 6 melts of about 100 atoms (starting temperature 1200 K) at 0.7 K/ps, under 0.3 GPa, and another, PET-MAD, annealed them. VASP, in r²SCAN+rVV10 without spin, then relaxed each glass's atoms and volume at 0 K. The melts were cooled under a load, which was chosen to bring six trial glasses near their measured densities. So fast a quench leaves more disorder than a real glass has, and the composition may really crystallise or unmix.", "cell": "Number 5 of 6. One cell's values scatter about the glass's.", "atoms_in_the_cell": {"Ge": 29, "Sb": 18, "Se": 53}, "structure": {"method": "A learned potential's quench, last relaxed in r²SCAN+rVV10 by our DFT code.", "cubic_cell_side_angstrom": 14.188, "positions_angstrom": {"Ge": [[1.93, 4.86, 9.07], [12.62, 8.06, 13.22], [8.55, 2.6, 2.58], [3.36, 7.88, 8.65], [3.9, 3.57, 6.29], [13.18, 13.43, 4.14], [12.15, 4.85, 0.18], [11.76, 10.19, 12.0], [9.22, 13.99, 3.64], [0.24, 8.15, 11.25], [9.07, 12.44, 6.94], [6.68, 3.93, 5.18], [12.51, 12.93, 6.83], [2.58, 8.83, 10.76], [1.02, 1.73, 7.41], [3.03, 0.97, 4.0], [3.89, 1.48, 13.07], [9.18, 7.9, 11.6], [13.94, 7.26, 1.84], [7.21, 1.27, 4.43], [8.29, 2.38, 12.07], [4.7, 8.98, 6.02], [2.77, 8.6, 14.14], [11.53, 12.48, 0.8], [6.35, 13.6, 11.87], [8.0, 6.49, 2.02], [5.32, 12.0, 0.33], [9.19, 3.02, 0.17], [5.23, 3.24, 2.45]], "Sb": [[0.86, 12.06, 11.57], [2.7, 12.27, 1.2], [0.65, 2.67, 0.91], [2.56, 3.07, 10.96], [10.91, 1.63, 9.46], [3.93, 6.89, 3.0], [1.61, 11.7, 6.8], [5.24, 2.33, 9.54], [0.87, 10.48, 14.06], [13.09, 10.26, 3.92], [0.21, 4.2, 12.72], [8.63, 10.87, 13.93], [14.14, 1.79, 11.17], [11.5, 7.8, 4.09], [11.96, 7.69, 7.69], [11.8, 3.07, 5.43], [8.28, 6.53, 7.79], [5.67, 12.02, 7.54]], "Se": [[3.22, 3.69, 3.89], [5.63, 5.66, 1.45], [0.16, 6.54, 9.36], [8.76, 4.71, 3.79], [13.69, 4.54, 2.36], [2.43, 8.29, 6.47], [8.93, 5.37, 14.19], [9.52, 3.6, 10.43], [2.92, 11.13, 10.29], [7.83, 10.63, 7.78], [11.85, 12.56, 12.6], [10.62, 5.5, 8.0], [5.9, 0.24, 14.11], [11.24, 6.71, 11.67], [0.28, 13.39, 8.33], [1.02, 9.01, 3.2], [10.89, 1.69, 3.31], [10.84, 10.28, 1.31], [7.4, 4.1, 7.49], [7.55, 6.72, 10.37], [13.45, 10.45, 6.57], [13.08, 3.0, 9.09], [5.49, 8.9, 8.27], [3.39, 3.09, 0.68], [13.49, 10.21, 10.21], [10.29, 1.56, 6.9], [11.47, 2.53, 13.89], [4.3, 9.14, 1.69], [9.51, 13.78, 1.2], [13.98, 1.62, 5.12], [13.54, 13.39, 1.55], [6.07, 3.27, 11.82], [5.88, 7.37, 4.75], [2.08, 13.99, 13.54], [4.96, 11.15, 5.12], [8.54, 0.06, 11.35], [9.93, 11.99, 4.74], [6.08, 11.28, 12.27], [7.02, 11.17, 1.79], [4.67, 14.06, 10.3], [7.98, 8.36, 13.64], [1.55, 4.39, 6.75], [5.35, 0.21, 3.32], [1.39, 12.69, 4.42], [9.71, 10.05, 10.73], [13.26, 6.7, 5.65], [4.16, 5.71, 9.01], [4.18, 8.04, 12.3], [10.82, 12.44, 8.52], [1.74, 6.54, 0.57], [7.3, 14.06, 6.99], [10.15, 8.81, 6.09], [3.41, 0.99, 6.48]]}}, "density": {"method": "The volume that VASP's r²SCAN+rVV10 gave after the learned potential's quench.", "known_error": "It was about 4% under the measured density in 32 chalcogenide glasses and films.", "g_per_cm3": 4.93}, "thermal_conductivity": {"method": "Calculated by the harmonic theory of Allen and Feldman, in r²SCAN+rVV10 without spin, by our plane-wave PAW DFT code. That relaxed the cell's atoms again at its volume, to 0.003 eV/Å, and found its force constants by perturbation theory, at 300 eV and Γ. They were interpolated to 4×4×4 wavevectors, with the long-ranged forces of the Born charges. A mode's diffusivity sums its couplings to the others by the heat flux, and we gave that sum's delta function a Gaussian's standard deviation of 0.37 meV, which is four spacings of the lower half of the modes. The modes have Bose–Einstein statistics, and the structure is frozen at every temperature. Anharmonicity, the long free paths of sound waves, any electrons' heat and a film's interfaces are left out.", "known_error": "It usually reads low, and it failed its check on changes. For about 35 chalcogenide glasses and films at room temperature, it gave a median of about 0.75 of the measured value, and 0.6 to 1.15 for eight in ten. Most bulk selenides read about 0.7, as did Ge₂Sb₂Te₅, the best-measured film, while one laboratory's films and two Te-rich glasses mostly read high. It followed the changes among bulk Ge–Ga–Se glasses, but among like tellurides it did worse than assuming none. Other temperatures are unchecked, and many such glasses soften or crystallise below 600 K.", "at_300_k_w_per_m_k": 0.175, "along_x_y_and_z_at_300_k_w_per_m_k": [0.189, 0.165, 0.171], "by_temperature_w_per_m_k": {"100 K": 0.158, "150 K": 0.168, "200 K": 0.172, "250 K": 0.174, "300 K": 0.175, "400 K": 0.176, "500 K": 0.177, "600 K": 0.177}}, "dielectric_response": {"method": "Perturbation theory in r²SCAN+rVV10 by our DFT code, on one shifted k-point, with the ions' part from the harmonic modes at Γ. One soft mode can dominate that part in a cell.", "known_error": "These weren't checked against measurements, and defect levels in a quenched cell's gap can inflate them. In 99 chalcogenide cells the electronic constant was a median 6% above that of a method in VASP, and the static one 9%. In this cell, the program warned that the k-points may be too few for this response.", "electronic_dielectric_constant": 11.7, "static_dielectric_constant": 22.0, "mean_born_charges_e": {"Ge": 2.25, "Sb": 2.12, "Se": -1.95}}, "run_times": ["r²SCAN+rVV10 relaxation, perturbation theory with a field and Allen–Feldman sums in our DFT code (100 atoms): 918 s on 16 vCPUs (AMD EPYC)."]}